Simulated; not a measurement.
{"formula": "Sr2TeS", "space_group": "R-3m", "property": "refractive index and optical absorption", "method": {"name": "r²SCAN+rVV10 by independent particles, moved to HSE06's gap, without excitons, local fields, phonons or spin–orbit coupling", "program": "dft", "known_error": "In our tests on 54 crystals with direct gaps over 1.2 eV, it missed the refractive index measured below the gap by 3% on average, while Abbe numbers were about a quarter too high, and absorption near the edge was often only half the measured."}, "notes": ["If p, d or f levels of Te form a band edge, spin–orbit coupling mixes them, which can shrink the spread between polarisations.", "The onsets share the error of HSE06's gap. In our tests on 150 semiconductors to which it gave 1 to 4 eV, HSE06 missed the measured gap by 0.3 eV on average, and was up to about 1 eV too narrow in ionic ones.", "Coordinates of k are in the reciprocal axes of the conventional cell.", "The remaining notes are on the crystal's structure and ground state.", "The gap in r²SCAN+rVV10 is typically 20 to 30% too narrow, by our tests.", "With spin–orbit coupling a gap in r²SCAN+rVV10 is usually too narrow, so it needn't be nearer the real one than the gap without."], "caution": "Some of these results are doubtful; see the notes after them.", "structure": {"cell": {"a": 4.47, "c": 22.08}, "sites": [["Sr", "6c", 0, 0, 0.2421], ["Te", "3a", 0, 0, 0], ["S", "3b", 0, 0, 0.5]], "relaxed_in": "r²SCAN+rVV10", "starting_structure": "a calculated one from the Alexandria database"}, "values": {"refractive_index_at_long_wavelengths": 2.23, "electronic_permittivity": 4.99, "refractive_index_at_589_nm": 2.37, "birefringence_at_long_wavelengths": 0.009, "birefringence_at_589_nm": 0.001, "abbe_number": null, "onset_of_direct_absorption_at_1_per_μm_eV": 3.1, "onset_above_band_gap_eV": 0.69, "onset_of_direct_absorption_at_10_per_μm_eV": 3.51, "direct_absorption_at_589_nm_per_μm": 0, "efficiency_of_an_ideal_solar_cell_0.5_μm_thick_by_direct_absorption_percent": 2.5}, "ground_state": {"method": "r²SCAN+rVV10", "program": "dft", "energy_above_hull_meV_per_atom": 42, "magnetic_order": "none"}, "notes_on_the_results": {"notes": ["Every transition is moved up by 0.47 eV, which makes the least direct gap 3.10 eV, as in HSE06. The band gap in HSE06 is 2.41 eV, and without phonons nothing is absorbed between the two.", "The transition across r²SCAN+rVV10's least direct gap, at the zone-boundary point k = (0, 0.5, 1), is allowed: its Kane energy 2|p|²/m is 1.65 eV, as a mean over polarisations (2.5 across c and 0.00 along c).", "Some polarisation reaches 1 per μm at 3.10 eV, and at 3.49 eV all of them do, a spread of 0.38 eV. By axis, it is first reached at 3.10 eV across c and 3.49 eV along c.", "Up to 10 eV, the mean ε₂, smoothed, has a peak of 7.6 at 6.5 eV.", "The mean index rises by 0.1198 from 656 to 486 nm, for an Abbe number of 11.4, which doesn't count, since with phonons the crystal would absorb some of that light across its indirect gap.", "Sunlight (AM1.5G) offers 7.4 mA/cm² above the band gap of 2.41 eV, of which a film 500 nm thick on a mirror, with no reflection at its front, absorbs 1.3 by direct transitions. With only the radiative loss of a perfect absorber with that gap, a film's efficiency would be 2.5%. With so indirect a gap a real film also absorbs with a phonon's help, as silicon does, and could be far more efficient.", "Spin–orbit coupling, which is left out, narrows the least direct gap by 0.10 eV, and may move the onsets by as much."]}, "run_times": {"this_property": ["HSE06 single point with band energies (4 atoms, 75 k-points, bands at 2 k-points): 13 s on 16 vCPUs (AMD EPYC).", "r²SCAN+rVV10 single point with independent-particle optics, 2 runs (4 atoms, 196 k-points): 10 s (1 k-point for the optics, 20 empty bands) and 2.5 min (33 empty bands) on 4 vCPUs (AMD EPYC).", "Together these used 14 vCPU-minutes."]}}